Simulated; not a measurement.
{"formula": "Ir3Zn5", "space_group": "I4/mmm", "property": "electric field gradients and quadrupole couplings", "method": {"name": "r²SCAN", "program": "dft", "known_error": "These runs use's own PAW data, which differ from the ground state's."}, "notes": ["The gradients are for atoms at rest. Vzz is the tensor's principal value of largest size. A coupling is the size of eQVzz/h, for the isotope's tabulated quadrupole moment Q (Stone, IAEA, INDC(NDS)-0833, 2021). A site's number counts its element's sites in the structure's order.", "Spin–orbit coupling is left out, which can move the gradients at and beside Ir. In our tests it moved some heavy elements' by next to nothing, and Bi's in Bi₂Se₃ by over half."], "caution": "Some of these results are doubtful; see the notes after them.", "structure": {"cell": {"a": 4.283, "c": 11.834}, "sites": [["Ir", "2a", 0, 0, 0], ["Ir", "4e", 0, 0, 0.2507], ["Zn", "2b", 0, 0, 0.5], ["Zn", "8g", 0, 0.5, 0.1272]], "relaxed_in": "r²SCAN", "starting_structure": "a calculated one from the Alexandria database"}, "values": {"sites": {"Ir1": {"Vzz_1e21_V_per_m2": -14.4, "asymmetry": 0.0, "Vzz_axis": "along c", "isotope": "191Ir", "quadrupole_coupling_size_MHz": 285, "highest_NQR_line_MHz": 142}, "Ir2": {"Vzz_1e21_V_per_m2": 5.13, "asymmetry": 0.0, "Vzz_axis": "along c", "isotope": "191Ir", "quadrupole_coupling_size_MHz": 101, "highest_NQR_line_MHz": 50.6}, "Zn1": {"Vzz_1e21_V_per_m2": -1.98, "asymmetry": 0.0, "isotope": "67Zn", "quadrupole_coupling_size_MHz": 5.83, "highest_NQR_line_MHz": 1.75}, "Zn2": {"Vzz_1e21_V_per_m2": -2.37, "asymmetry": 0.51, "isotope": "67Zn", "quadrupole_coupling_size_MHz": 6.98, "highest_NQR_line_MHz": 2.0}}}, "ground_state": {"method": "r²SCAN", "program": "dft", "energy_above_hull_meV_per_atom": 65, "magnetic_order": "none"}, "notes_on_the_results": {"notes": ["By Löwdin's projections in the DFT code, Ir1's d orbitals hold 8.61 electrons, and dxy + dx²−y² − (dxz + dyz)/2 − dz² is +0.07, with z along the axis of Vzz; Ir2's d orbitals hold 8.52 electrons, and dxy + dx²−y² − (dxz + dyz)/2 − dz² is −0.05, with z along the axis of Vzz. These counts move charge from anions to cations, so they compare only between sites with like neighbours, and to about 0.03 electron. A positive imbalance makes Vzz more positive, but uneven p orbitals, which aren't counted, often outweigh it.", "The gradient at Ir1 and Ir2 is less sure than the known error says.", "At Zn1 and Zn2, a coarser mesh of k-points may change the gradient by up to a quarter, or by 0.04 × 10²¹ V/m² where it is small.", "The remaining notes are on the crystal's structure and ground state.", "The crystal's relaxation began in space group Fmmm with 8 atoms in the primitive cell, and ended within 0.03 Å of the higher symmetry of space group I4/mmm.", "Another structure of this formula, one from Alexandria in space group Cmmm, lies 16 meV per atom below the crystal."]}, "run_times": {"this_property": ["r²SCAN single point with electric field gradients (8 atoms, 4,000 k-points): 69 s on 4 vCPUs (Intel Xeon).", "r²SCAN single point with electric field gradients on a coarser k-mesh as a check (8 atoms, 1,728 k-points): 23 s on 4 vCPUs (Intel Xeon).", "r²SCAN single point (8 atoms, 864 k-points): 29 s on 4 vCPUs (Intel Xeon).", "Together these used 8.1 vCPU-minutes."]}}